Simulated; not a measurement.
{"formula": "Zr4MnNiAs2", "space_group": "Pm", "property": "electric field gradients and quadrupole couplings", "method": {"name": "r²SCAN", "program": "our DFT code", "known_error": "In our tests on 74 crystals, none a known magnet or with a U, 83 quadrupole couplings lay typically 10% from the measured ones, but small ones can be far off, and in four salts with nearly degenerate d orbitals Fe's Mössbauer splittings were mostly 1.6 to 3 times too large."}, "notes": ["The gradients are for atoms at rest. Vzz is the tensor's principal value of largest size. A coupling is the size of eQVzz/h, for the isotope's tabulated quadrupole moment Q (Stone, IAEA, INDC(NDS)-0833, 2021). A site's number counts its element's sites in the structure's order.", "The gradient at Ni is less sure than the known error says. In our repeats of gradients over 0.3 × 10²¹ V/m² that passed our other checks, our DFT code's and VASP's sizes differed by over a quarter at 17 of 48 sites of Ni and 12 of 44 of Ir, against 4% of all others.", "The gradients are those of the magnetic state, whose order, uneven filling of the orbitals or slight distortion can give a site a gradient or an asymmetry that the structure's symmetry forbids. Where it makes a site's atoms differ, the largest is given. An NQR line leaves out the hyperfine field of that order, which would split it.", "The remaining notes are on the crystal's structure and ground state.", "r²SCAN can give a metal moments that are too large, or that the real one lacks, and can choose the wrong order."], "caution": "Some of these results are doubtful; see the notes after them.", "structure": {"cell": {"a": 5.4, "b": 3.739, "c": 7.675, "beta": 110.25}, "sites": [["Zr", "1a", 0, 0, 0], ["Zr", "1a", 0.4798, 0, 0.477], ["Zr", "1b", 0.0667, 0.5, 0.6345], ["Zr", "1b", 0.5529, 0.5, 0.1341], ["Mn", "1a", 0.409, 0, 0.8539], ["Ni", "1b", 0.1372, 0.5, 0.2703], ["As", "1a", 0.914, 0, 0.3503], ["As", "1b", 0.6443, 0.5, 0.7677]], "relaxed_in": "r²SCAN", "starting_structure": "a calculated one from the Open Quantum Materials Database"}, "values": {"sites": {"Zr1": {"Vzz_1e21_V_per_m2": -4.72, "asymmetry": 0.09, "isotope": "91Zr", "quadrupole_coupling_size_MHz": 20.1, "highest_NQR_line_MHz": 6.02}, "Zr2": {"Vzz_1e21_V_per_m2": -2.63, "asymmetry": 0.91, "isotope": "91Zr", "quadrupole_coupling_size_MHz": 11.2, "highest_NQR_line_MHz": 3.0}, "Zr3": {"Vzz_1e21_V_per_m2": 2.85, "asymmetry": 0.34, "isotope": "91Zr", "quadrupole_coupling_size_MHz": 12.1, "highest_NQR_line_MHz": 3.56}, "Zr4": {"Vzz_1e21_V_per_m2": -4.03, "asymmetry": 0.75, "isotope": "91Zr", "quadrupole_coupling_size_MHz": 17.2, "highest_NQR_line_MHz": 4.73}, "Mn": {"Vzz_1e21_V_per_m2": 3.93, "asymmetry": 0.16, "isotope": "55Mn", "quadrupole_coupling_size_MHz": 31.3, "highest_NQR_line_MHz": 9.35}, "Ni": {"Vzz_1e21_V_per_m2": 2.87, "asymmetry": 0.72, "isotope": "61Ni", "quadrupole_coupling_size_MHz": 11.2, "highest_NQR_line_MHz": 6.09}, "As1": {"Vzz_1e21_V_per_m2": 1.51, "asymmetry": 0.28, "Vzz_axis": "at 51° to its shortest bond (to Ni)", "isotope": "75As", "quadrupole_coupling_size_MHz": 11.4, "highest_NQR_line_MHz": 5.76}, "As2": {"Vzz_1e21_V_per_m2": -2.37, "asymmetry": 0.89, "Vzz_axis": "along b", "isotope": "75As", "quadrupole_coupling_size_MHz": 17.8, "highest_NQR_line_MHz": 10.0}}}, "ground_state": {"method": "r²SCAN", "program": "our DFT code", "energy_above_hull_meV_per_atom": 66, "magnetic_order": "antiferromagnetic"}, "notes_on_the_results": {"notes": ["By Löwdin's projections, As1's p orbital along the axis of Vzz holds 1.31 electrons, and the two across it 1.31 each on average; As2's p orbital along the axis of Vzz holds 1.34 electrons, and the two across it 1.32 each on average. These counts move charge from anions to cations, so they compare only between sites with like neighbours, and to about 0.03 electron. In our tests an imbalance of under 0.2 electron followed the gradient poorly.", "At Zr1, Zr2, Zr3, Zr4, Mn and Ni, a coarser mesh of k-points may change the gradient by up to a quarter, or by 0.04 × 10²¹ V/m² where it is small.", "Where the asymmetry is near 1, Vzz's sign and axis say little."]}, "run_times": {"this_property": ["Our DFT code, r²SCAN single point with electric field gradients, 2 runs (16 atoms, spin-polarised): 75 s (330 k-points) and 3.4 min (648 k-points) on 16 vCPUs (AMD EPYC).", "Our DFT code, r²SCAN single point (16 atoms, 330 k-points, spin-polarised): 2.0 min on 16 vCPUs (AMD EPYC).", "Together these used 1.8 vCPU-hours."]}}